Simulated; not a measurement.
{"formula": "Y3Pd12In", "space_group": "P4/mmm", "property": "Bader charges", "method": {"name": "r²SCAN, with Bader's analysis of the density", "program": "our DFT code", "known_error": "In our tests on over 100 crystals, our DFT code's and VASP's mean charges of an element differed by 0.01 e in the median, and by about 0.3 e at most, in perchlorates, where our DFT code's match a calculation with all the electrons."}, "notes": ["Sites are numbered by element in the order of the structure's list, and are given only where an element's atoms differ by 0.05 e or more.", "A Bader charge is not an oxidation state: in a salt it's usually smaller, and in an alloy it also counts how the atoms share the space.", "Our own script averages the atoms' charges, and gives any maximum of the density on a bond between two like atoms of a non-metal or metalloid to those atoms.", "Electrons between the atoms, as in an electride, count as an atom's unless the density has a maximum there."], "values": {"mean_charges_e": {"Y": 1.73, "Pd": -0.5, "In": 0.84}, "charges_of_unlike_sites_e": {"Pd1": -0.57, "Pd2": -0.27, "Pd3": -0.58, "Pd4": -0.57, "Pd5": -0.44}, "mean_basin_volumes_Å3": {"Y": 13.2, "Pd": 18.0, "In": 14.8}}, "structure": {"cell": {"a": 4.081, "c": 16.222}, "sites": [["Y", "1a", 0, 0, 0], ["Y", "2g", 0, 0, 0.254], ["Pd", "1c", 0.5, 0.5, 0], ["Pd", "1d", 0.5, 0.5, 0.5], ["Pd", "2h", 0.5, 0.5, 0.2529], ["Pd", "4i", 0, 0.5, 0.1264], ["Pd", "4i", 0, 0.5, 0.3803], ["In", "1b", 0, 0, 0.5]], "relaxed_in": "r²SCAN", "starting_structure": "a calculated one from the Alexandria database"}, "ground_state": {"method": "r²SCAN", "program": "our DFT code", "energy_above_hull_meV_per_atom": 8, "magnetic_order": "none"}, "run_times": {"this_property": ["Our DFT code, r²SCAN single point with Bader charges (16 atoms, 768 k-points): 38 s on 16 vCPUs (Intel Xeon)."]}}